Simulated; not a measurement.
{"material": "amorphous Sr₀.₆Ti₀.₄O₁.₄ on GaN", "family": "amorphous insulators on GaN and silicon carbide", "design": {"channel": "GaN", "host": "Sr", "guest": "Ti", "share": 0.4, "nitrogen": 0}, "what": "one cell of amorphous Sr₀.₆Ti₀.₄O₁.₄", "formula": "Sr26Ti17O60", "method": "Quenched from the melt with the learned potential PET-MAD, which also gave the vibrations, and relaxed with its cell in r²SCAN (our DFT code). The gap with vibrations is from one snapshot, so its difference from the gap at rest is noisy. A gap is at Γ. It passes over one filled level for every 20 anions, and up to as many empty ones that are spread over fewer than ten atoms. The optical permittivity is from r²SCAN in VASP.", "check_against_measurements": {"summary": "Barriers for holes were compared with 18 photoemission values from three groups, mostly of simple oxides on GaN. A change of insulator within one group's values was 0.63 eV off, against 1.03 eV for predicting no change, but among the metal oxides alone it was hardly better than predicting no change. Barriers for electrons failed the same check (1.6 eV off, no better than no change), and oxynitrides, the interface's own dipole and the other properties are unchecked.", "properties": {"barrier for holes": {"bar": "missed, with an error in a change of 0.63 eV, where 0.5 was allowed and predicting no change gives 1.03", "least_change_taken_as_resolved": "0.65 eV"}}, "failed": {"barrier for electrons": "an error in a change of 1.63 eV, against a bar of 0.50 and 1.60 for predicting no change"}}, "known_limit": "Against 12 measured cases on GaN and SiC, ten of this method's conduction edges were within about 0.8 eV, as often high as low. MgO's was about 3 eV too low, and that of an oxide of Al and Ti 1.5 eV too high. So a change in the barrier for electrons between insulators was no better than predicting none.", "caveats": ["By our own rule, a cell is partly crystallised if its cations' strongest Bragg peak is over half a perfect crystal's. Glassy ones have 0.15 to 0.4 of it, and some lie between.", "The hybrid's gaps of these glasses can miss those of real films by about 2 eV either way. Silica's is 9.9 eV against a measured 8.9 (Afanas'ev and Stesmans, 2000), and MgO's barriers on GaN are 2.3 eV for holes and 0.1 for electrons, against a measured 1.2 and 2.8 (Supardan and colleagues, 2019)."], "quench_ps": 13.8, "partly_crystallised": false, "density_g_cm3": 3.678, "optical_permittivity_zz": 3.093, "gap_ev": {"r2scan": 3.744, "hse06": 4.775, "dielectric_dependent_pbe0": 6.159, "dielectric_dependent_pbe0_with_vibrations": 6.075}, "cations": {"Sr": {"anions_around": 5.962, "median_bond_angstrom": 2.555}, "Ti": {"anions_around": 4.176, "median_bond_angstrom": 1.82}}, "largest_force_left_ev_angstrom": 0.047, "structure_from_learned_potential": {"lattice_angstrom": [[12.211, 0.0, 0.0], [0.0, 12.211, 0.0], [0.0, 0.0, 12.211]], "sites_fractional": [["O", 0.2926, 0.0593, 0.5291], ["Sr", 0.8597, 0.3341, 0.1182], ["Sr", 0.8942, 0.3688, 0.5648], ["Sr", 0.0608, 0.0185, 0.1965], ["O", 0.4571, 0.2964, 0.255], ["O", 0.5774, 0.4, 0.4907], ["Ti", 0.5653, 0.798, 0.4707], ["Sr", 0.8124, 0.9107, 0.3004], ["Sr", 0.8864, 0.6641, 0.564], ["Ti", 0.3925, 0.4942, 0.7032], ["O", 0.2248, 0.8813, 0.6579], ["O", 0.1604, 0.4692, 0.2861], ["Sr", 0.6198, 0.0575, 0.9875], ["Sr", 0.2182, 0.2777, 0.2315], ["O", 0.2945, 0.4251, 0.6199], ["O", 0.5611, 0.2087, 0.8785], ["O", 0.7843, 0.7321, 0.7126], ["O", 0.6314, 0.5959, 0.9066], ["Sr", 0.6898, 0.5815, 0.3082], ["O", 0.031, 0.1693, 0.5395], ["Sr", 0.3201, 0.4866, 0.9687], ["Sr", 0.1062, 0.9732, 0.5283], ["O", 0.1895, 0.8628, 0.8656], ["O", 0.4855, 0.5273, 0.2611], ["O", 0.3273, 0.2897, 0.9335], ["Ti", 0.9289, 0.3618, 0.8262], ["O", 0.6467, 0.672, 0.1266], ["Ti", 0.0901, 0.8013, 0.7387], ["O", 0.8345, 0.7152, 0.335], ["Sr", 0.1242, 0.5133, 0.7075], ["O", 0.966, 0.0134, 0.3792], ["O", 0.1036, 0.6997, 0.6317], ["Ti", 0.1081, 0.5153, 0.1493], ["O", 0.7884, 0.1469, 0.0949], ["Ti", 0.8809, 0.102, 0.9881], ["O", 0.1622, 0.0924, 0.7683], ["O", 0.5198, 0.4439, 0.0439], ["Sr", 0.6003, 0.7031, 0.7374], ["O", 0.8394, 0.2838, 0.7406], ["Ti", 0.6944, 0.8019, 0.0524], ["O", 0.0104, 0.7318, 0.8429], ["Ti", 0.2465, 0.97, 0.777], ["Sr", 0.8412, 0.611, 0.8708], ["O", 0.4271, 0.6579, 0.0312], ["Ti", 0.964, 0.1621, 0.4027], ["O", 0.0537, 0.6727, 0.3808], ["Sr", 0.847, 0.8709, 0.8258], ["O", 0.9889, 0.8235, 0.208], ["O", 0.3058, 0.582, 0.785], ["Sr", 0.1506, 0.2156, 0.936], ["O", 0.829, 0.7771, 0.0026], ["O", 0.8022, 0.0549, 0.8724], ["Ti", 0.9594, 0.6942, 0.2654], ["O", 0.193, 0.6223, 0.1018], ["O", 0.5017, 0.1117, 0.4359], ["O", 0.0653, 0.4758, 0.5163], ["O", 0.9515, 0.227, 0.9445], ["O", 0.2452, 0.886, 0.1218], ["O", 0.9323, 0.4895, 0.7414], ["Sr", 0.3935, 0.434, 0.4349], ["O", 0.0717, 0.3215, 0.7776], ["O", 0.6773, 0.3888, 0.225], ["O", 0.4717, 0.5795, 0.6114], ["O", 0.4671, 0.4087, 0.8031], ["O", 0.8429, 0.4223, 0.9413], ["Sr", 0.3965, 0.8423, 0.959], ["Sr", 0.3495, 0.6791, 0.2378], ["Sr", 0.0711, 0.8029, 0.02], ["Ti", 0.5318, 0.4034, 0.192], ["O", 0.1361, 0.3968, 0.0692], ["O", 0.3238, 0.046, 0.2894], ["Sr", 0.664, 0.3822, 0.8444], ["Ti", 0.3551, 0.1272, 0.4163], ["O", 0.6543, 0.9029, 0.4174], ["Sr", 0.473, 0.0351, 0.6356], ["O", 0.8329, 0.2263, 0.4201], ["Sr", 0.5263, 0.9649, 0.2775], ["O", 0.3889, 0.9751, 0.8107], ["O", 0.9982, 0.9112, 0.6915], ["Sr", 0.6404, 0.2541, 0.3815], ["Ti", 0.1357, 0.5517, 0.4142], ["O", 0.6782, 0.5081, 0.6918], ["Sr", 0.2138, 0.2405, 0.6224], ["O", 0.212, 0.1211, 0.1032], ["O", 0.5027, 0.8339, 0.6012], ["O", 0.3894, 0.1993, 0.7073], ["O", 0.2729, 0.6032, 0.4301], ["O", 0.4569, 0.7957, 0.3668], ["O", 0.6107, 0.8464, 0.9367], ["Ti", 0.3091, 0.0167, 0.14], ["O", 0.9646, 0.5683, 0.172], ["O", 0.2902, 0.2597, 0.421], ["O", 0.4457, 1.0, 0.0856], ["Sr", 0.3232, 0.7262, 0.5807], ["Ti", 0.431, 0.2603, 0.8332], ["Sr", 0.9622, 0.1222, 0.7339], ["O", 0.0344, 0.2077, 0.2788], ["O", 0.6334, 0.6645, 0.4878], ["O", 0.7804, 0.5067, 0.4861], ["Ti", 0.644, 0.5174, 0.5532], ["O", 0.9835, 0.9979, 0.0193], ["O", 0.6824, 0.9147, 0.1493], ["Ti", 0.5588, 0.5924, 0.0307]]}, "structure_after_r2scan": {"lattice_angstrom": [[12.085, 0.295, 0.378], [0.295, 12.548, -0.198], [0.378, -0.198, 12.086]], "sites_fractional": [["O", 0.2977, 0.0685, 0.536], ["Sr", 0.8748, 0.3317, 0.1154], ["Sr", 0.8771, 0.3767, 0.5729], ["Sr", 0.0636, 0.0168, 0.2035], ["O", 0.4695, 0.3128, 0.2456], ["O", 0.5731, 0.3903, 0.4766], ["Ti", 0.565, 0.7887, 0.4754], ["Sr", 0.8087, 0.9221, 0.3165], ["Sr", 0.8678, 0.6557, 0.5413], ["Ti", 0.394, 0.4863, 0.6936], ["O", 0.2294, 0.8825, 0.6484], ["O", 0.1389, 0.4692, 0.2985], ["Sr", 0.6212, 0.0706, 0.9976], ["Sr", 0.1963, 0.278, 0.2412], ["O", 0.2932, 0.4221, 0.6167], ["O", 0.5662, 0.2156, 0.8842], ["O", 0.7816, 0.7198, 0.71], ["O", 0.6357, 0.5969, 0.8943], ["Sr", 0.7055, 0.5844, 0.2919], ["O", 0.032, 0.1697, 0.5473], ["Sr", 0.3371, 0.4962, 0.963], ["Sr", 0.1161, 0.9791, 0.5266], ["O", 0.1761, 0.8599, 0.8569], ["O", 0.501, 0.5369, 0.2545], ["O", 0.3284, 0.3031, 0.9421], ["Ti", 0.9357, 0.3648, 0.83], ["O", 0.6571, 0.6803, 0.1169], ["Ti", 0.0925, 0.7998, 0.7271], ["O", 0.8294, 0.7288, 0.3412], ["Sr", 0.1198, 0.5247, 0.7117], ["O", 0.9649, 0.013, 0.3918], ["O", 0.1279, 0.6976, 0.6206], ["Ti", 0.0977, 0.5088, 0.1592], ["O", 0.7841, 0.151, 0.1051], ["Ti", 0.8822, 0.0994, 0.9958], ["O", 0.155, 0.0887, 0.7698], ["O", 0.5367, 0.4556, 0.0339], ["Sr", 0.5987, 0.6838, 0.7232], ["O", 0.8472, 0.286, 0.7482], ["Ti", 0.7016, 0.8123, 0.0566], ["O", 0.0112, 0.7256, 0.8278], ["Ti", 0.2389, 0.9643, 0.7753], ["Sr", 0.8439, 0.6138, 0.8737], ["O", 0.4333, 0.6678, 0.0316], ["Ti", 0.9568, 0.158, 0.4189], ["O", 0.0491, 0.6833, 0.3853], ["Sr", 0.8333, 0.8659, 0.8119], ["O", 0.9881, 0.8328, 0.2117], ["O", 0.3096, 0.579, 0.7815], ["Sr", 0.1555, 0.219, 0.9396], ["O", 0.8393, 0.7874, 0.9974], ["O", 0.8064, 0.0493, 0.8813], ["Ti", 0.9609, 0.7086, 0.2697], ["O", 0.2075, 0.5867, 0.108], ["O", 0.501, 0.1113, 0.4145], ["O", 0.0461, 0.498, 0.5251], ["O", 0.9518, 0.2167, 0.944], ["O", 0.2463, 0.8966, 0.1142], ["O", 0.9294, 0.4834, 0.7447], ["Sr", 0.3898, 0.4253, 0.4225], ["O", 0.0868, 0.3351, 0.7931], ["O", 0.6914, 0.3933, 0.2138], ["O", 0.4757, 0.5669, 0.5988], ["O", 0.4694, 0.4057, 0.7945], ["O", 0.8473, 0.4278, 0.9489], ["Sr", 0.4073, 0.8495, 0.9587], ["Sr", 0.3508, 0.6714, 0.2408], ["Sr", 0.0504, 0.8115, 0.0097], ["Ti", 0.5472, 0.4124, 0.1823], ["O", 0.0914, 0.3815, 0.0924], ["O", 0.3089, 0.0388, 0.2972], ["Sr", 0.6684, 0.3852, 0.8448], ["Ti", 0.3519, 0.1281, 0.4137], ["O", 0.6415, 0.8997, 0.429], ["Sr", 0.4697, 0.0277, 0.631], ["O", 0.8203, 0.2177, 0.4441], ["Sr", 0.5167, 0.9482, 0.2836], ["O", 0.3802, 0.9697, 0.8094], ["O", 0.9962, 0.9067, 0.6843], ["Sr", 0.6454, 0.2486, 0.36], ["Ti", 0.1279, 0.5628, 0.4233], ["O", 0.6866, 0.4828, 0.6671], ["Sr", 0.2139, 0.2418, 0.6346], ["O", 0.2142, 0.1268, 0.107], ["O", 0.4994, 0.8231, 0.6105], ["O", 0.3913, 0.1945, 0.7188], ["O", 0.273, 0.5952, 0.4222], ["O", 0.4539, 0.7824, 0.3782], ["O", 0.6214, 0.8568, 0.9439], ["Ti", 0.3081, 0.0203, 0.143], ["O", 0.9622, 0.589, 0.173], ["O", 0.2863, 0.2593, 0.4183], ["O", 0.4501, 0.0005, 0.0901], ["Sr", 0.3277, 0.7172, 0.571], ["Ti", 0.436, 0.2653, 0.8367], ["Sr", 0.9545, 0.118, 0.7399], ["O", 0.0242, 0.2018, 0.2903], ["O", 0.6435, 0.6605, 0.4921], ["O", 0.7765, 0.4946, 0.4548], ["Ti", 0.6391, 0.5036, 0.5343], ["O", 0.9859, 0.0004, 0.0318], ["O", 0.6861, 0.9186, 0.1624], ["Ti", 0.5679, 0.6013, 0.0274]]}, "run_times": ["r²SCAN and HSE06 on the channel's crystal in our DFT code (4 atoms): 11 s on 16 vCPUs (Intel Xeon).", "melt, quench and vibrations of the glass with PET-MAD, 6 runs (103 atoms): 1,849 to 2,406 s each on 4 vCPUs (AMD EPYC).", "r²SCAN relaxation of the glass in our DFT code, 6 runs (103 atoms): 170 to 1,278 s each on 16 vCPUs (AMD EPYC, Intel Xeon).", "levels of the glass in our DFT code, once with HSE06 and twice with dielectric-dependent PBE0, 6 runs (103 atoms): 339 to 687 s each on 16 vCPUs (AMD EPYC, Intel Xeon).", "melt and quench of the insulator on the channel with PET-MAD, 10 runs (285 atoms): 785 to 4,150 s each on 16 vCPUs (AMD EPYC, Intel Xeon).", "r²SCAN relaxation of the stack in our DFT code, 10 runs (375 atoms): 524 to 1,068 s each on 16 vCPUs (AMD EPYC, Intel Xeon)."]}